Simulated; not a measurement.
{"formula": "FeAsSe", "space_group": "P2_1", "property": "refractive index and optical absorption", "method": {"name": "r²SCAN by independent particles, moved to HSE06's gap, without excitons, local fields, phonons or spin–orbit coupling", "program": "dft", "known_error": "In our tests on 54 crystals with direct gaps over 1.2 eV, it missed the refractive index measured below the gap by 3% on average, while Abbe numbers were about a quarter too high, and absorption near the edge was often only half the measured."}, "notes": ["The onsets share the error of HSE06's gap. In our tests on eight compounds of Cr, Fe, Co or Ni without moments, HSE06's gap was always wider than the measured one, by 0.5 to 2.3 eV, about as much as it lay above plain r²SCAN's.", "Coordinates of k are in the reciprocal axes of the conventional cell."], "caution": "Some of these results are doubtful; see the notes after them.", "structure": {"cell": {"a": 5.914, "b": 5.842, "c": 5.967, "beta": 113.57}, "sites": [["Fe", "2a", 0.2234, 0, 0.4619], ["Fe", "2a", 0.2267, 0.4971, 0.9604], ["As", "2a", 0.1516, 0.1418, 0.0797], ["As", "2a", 0.3518, 0.6364, 0.3767], ["Se", "2a", 0.157, 0.3691, 0.5752], ["Se", "2a", 0.3497, 0.874, 0.8803]], "relaxed_in": "r²SCAN", "starting_structure": "a calculated one from the Open Quantum Materials Database"}, "values": {"refractive_index_at_long_wavelengths": 4.07, "electronic_permittivity": 16.6, "refractive_index_at_589_nm": 5.03, "refractive_index_at_589_nm_by_polarisation": {"along b": 4.72, "at 53° from c": 4.88, "at 29° from a": 5.48}, "birefringence_at_long_wavelengths": 0.125, "birefringence_at_589_nm": 0.759, "abbe_number": null, "onset_of_direct_absorption_at_1_per_μm_eV": 1.74, "onset_above_band_gap_eV": 0.11, "onset_of_direct_absorption_at_10_per_μm_eV": 1.84, "direct_absorption_at_589_nm_per_μm": 15, "efficiency_of_an_ideal_solar_cell_0.5_μm_thick_by_direct_absorption_percent": 26.2}, "ground_state": {"method": "r²SCAN", "program": "dft", "energy_above_hull_meV_per_atom": 62, "magnetic_order": "none"}, "notes_on_the_results": {"notes": ["Every transition is moved up by 0.83 eV, which makes the least direct gap 1.72 eV, as in HSE06. The band gap in HSE06 is 1.63 eV, and without phonons nothing is absorbed between the two.", "The transition across r²SCAN's least direct gap, at the zone-boundary point k = (0.5, 0, 0), is forbidden or nearly so: its Kane energy 2|p|²/m is under 0.01 eV. The first transition at that point whose mean Kane energy is 1 eV or more lies 1.81 eV higher.", "The polarisations' onsets lie close together: their spread, from where one reaches 1 per μm to where all do, is 0.04 eV.", "Up to 9 eV, the mean ε₂, smoothed by 0.1 eV, has a peak of 23 at 4.1 eV.", "Light of 589 nm lies above the direct gap, so the index there is the real part of a complex one, which we haven't tested and which can change fast with the wavelength. The mean index doesn't rise from 656 nm to 486, where it is 5.01 and 4.90, so it has no Abbe number.", "Sunlight (AM1.5G) offers 24.6 mA/cm² above the band gap of 1.63 eV, of which a film 500 nm thick on a mirror, with no reflection at its front, absorbs 21.4 by direct transitions. With only the radiative loss of a perfect absorber with that gap, a film's efficiency would be 26.2%.", "If this gap lies between the filled and the empty d levels of Fe, HSE06 may overstate it, since in pyrite it sets such levels over 1 eV farther apart than GW does (Zhang and Jiang, 2021, Front. Chem. 9, 747972). The onsets would then be too high, and the index too low.", "The remaining notes are on the crystal's structure and ground state.", "At its size, the gap in r²SCAN is typically 20 to 40% too narrow, by our tests, and can be under half the real one."]}, "run_times": {"this_property": ["HSE06 single point with band energies, 2 runs (12 atoms, 80 k-points): 47 s (bands at 1 k-point) and 58 s (bands at 7 k-points) on 16 vCPUs (AMD EPYC).", "r²SCAN single point with independent-particle optics (12 atoms, 180 k-points, 90-point k-mesh for the optics, 154 bands, k·p interpolation between the k-points): 1.9 min on 4 vCPUs (AMD EPYC).", "r²SCAN single point with independent-particle optics (12 atoms, 180 k-points, 1 k-point for the optics, 37 empty bands): 83 s on 4 vCPUs (AMD EPYC).", "Together these used 41 vCPU-minutes."]}}